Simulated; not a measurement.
{"formula": "Pt2BrCl", "space_group": "R3m", "property": "orbital make-up of the electronic states", "method": {"name": "r²SCAN+rVV10, with Löwdin's projections of the states", "program": "our DFT code", "known_error": "In our tests on 61 crystals, our DFT code and VASP agreed within 0.05 eV on a centre and 1 point on a share nine times in ten, but another choice of orbitals often changes a share by 10 to 60% of itself, and typically moves a centre by 0.1 eV, or by 0.3 for an early metal's d and 0.7 for a metal's p."}, "notes": ["Our DFT code projects the states on free atoms' orbitals, made orthogonal by Löwdin's method, and our own script averages over energy, so counts and shares are approximate.", "A shell's centre is the mean energy of the middle 80% of its filled states, over all its element's atoms, and its marks are the means around their 10% and 90% points. Its count includes its share of the bonds, so a formally empty shell has one too.", "Energies are from the valence-band top, and states are counted down to −12 eV, or −17 for Br 4p and Cl 3p. A shell may have gaps between its marks, so its centre is a mean and needn't be a level. Weight in a distant band can pull a mark far out, and the centre too.", "The shares of the highest filled and the lowest empty state are means over any states that are degenerate with them. Those within 0.3 eV can differ, since a flatter band nearby can outweigh that state.", "The rest of the states lies in shells that aren't named, such as most elements' outer s, or in no orbital, as between the atoms. Most metals' empty p shells aren't projected on, so their neighbours' counts and shares take in part of that weight.", "These states are calculated without spin–orbit coupling, which would split Br 4p and Pt 5d."], "caution": "The crystal's structure or ground state is in some doubt; see the notes after the results.", "structure": {"cell": {"a": 3.637, "c": 21.743}, "sites": [["Pt", "3a", 0, 0, 0], ["Pt", "3a", 0, 0, 0.266], ["Br", "3a", 0, 0, 0.5312], ["Cl", "3a", 0, 0, 0.7282]], "relaxed_in": "r²SCAN+rVV10", "starting_structure": "a calculated one from the Alexandria database"}, "values": {"filled_shells": {"Pt 5d": {"electrons_per_atom": 8.7, "centre_eV": -2.84, "lower_mark_eV": -5.6, "upper_mark_eV": -1.0}, "Br 4p": {"electrons_per_atom": 5.2, "centre_eV": -4.02, "lower_mark_eV": -6.3, "upper_mark_eV": -1.2}, "Cl 3p": {"electrons_per_atom": 5.4, "centre_eV": -4.4, "lower_mark_eV": -6.4, "upper_mark_eV": -1.3}}, "shares_within_0.3_eV_of_the_valence_band_top_percent": {"Br 4p": 31, "Cl 3p": 29, "Pt 5d": 18, "the rest": 23}, "shares_within_0.3_eV_of_the_conduction_band_bottom_percent": {"Pt 5d": 70, "Br 4p": 15, "Cl 3p": 12, "the rest": 4}, "shares_of_the_highest_filled_state_percent": {"Cl 3p": 30, "Br 4p": 30, "Pt 5d": 15, "the rest": 24}, "shares_of_the_lowest_empty_state_percent": {"Pt 5d": 76, "Br 4p": 11, "Cl 3p": 9, "the rest": 5}}, "ground_state": {"method": "r²SCAN+rVV10", "program": "our DFT code", "energy_above_hull_meV_per_atom": 3, "magnetic_order": "none"}, "notes_on_the_results": {"notes": ["The remaining notes are on the crystal's structure and ground state.", "In our tests on compounds of Rh, Ir, Pd, Pt or Au with oxygen or a halogen, so narrow a gap in r²SCAN+rVV10 was typically 45 to 65% narrower than HSE06's, which may itself be too wide."]}, "run_times": {"this_property": ["Our DFT code, r²SCAN+rVV10 single point with density of states (4 atoms, 8×8×8 k-mesh, 18×18×18 k-mesh for the density of states): 13 s on 16 vCPUs (Intel Xeon)."]}}